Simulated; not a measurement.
{"formula": "K2SrNb6Cl18", "space_group": "R-3", "property": "lattice thermal conductivity", "of": {"temperature_K": 300}, "method": {"name": "the phonons' Boltzmann equation with three-phonon, four-phonon and isotope scattering, and wave-like tunnelling between branches, on forces from r²SCAN", "program": "The DFT code, phono3py 4.13 and FourPhonon 1.3, with our own scripts for the force constants", "known_error": "In our test of r²SCAN near 300 K on 44 crystals that are bonded in three dimensions, it lay typically 13% above single crystals' measured values and 50% above polycrystals', and one in ten was off by a factor of 2."}, "notes": ["The conductivity is a mean over directions, for the perfect lattice as it is at 0 K, whether or not that survives to this temperature.", "The force constants were fitted to the forces in 52 randomly displaced supercells, with Born charges found by perturbation theory with r²SCAN.", "The strongest bonds set the cubic forces' share, which says little of a loosely held atom.", "The carriers' medians are weighted by the heat that each mode carries, and that of the free path needn't be the product of the other two. These medians follow whichever modes still carry the heat, so more scattering can raise them.", "Branches are counted from the lowest at each wavevector.", "The phonons' mesh has 225 wavevectors, and a listed mode's share of the heat is that of all its equivalent wavevectors together. The modes nearest Γ also stand for the longer waves that the mesh misses, so their shares, and those of the lowest frequencies, depend on the mesh.", "Tunnelling between branches is in the conductivity, and is left out of the shares of the heat and of the medians.", "An element's sites are numbered in the order in which the structure lists them.", "Wavevectors q are in the reciprocal axes of the conventional cell.", "The remaining notes are on the crystal's structure and ground state.", "The gap of a halide in r²SCAN is typically 25 to 35% too narrow, by our tests."], "structure": {"cell": {"a": 9.397, "c": 26.126}, "sites": [["K", "6c", 0, 0, 0.2777], ["Sr", "3a", 0, 0, 0], ["Nb", "18f", 0.029, 0.1924, 0.5455], ["Cl", "18f", 0.0341, 0.2255, 0.3917], ["Cl", "18f", 0.0425, 0.2758, 0.937], ["Cl", "18f", 0.0727, 0.248, 0.1667]], "relaxed_in": "r²SCAN", "starting_structure": "a measured one from the Crystallography Open Database"}, "values": {"conductivity_W_per_m_K": 0.71, "conductivity_by_axis_W_per_m_K": {"a": 0.71, "b": 0.71, "c": 0.7}, "isotopically_pure_conductivity_W_per_m_K": 0.71, "conductivity_in_100_nm_grains_W_per_m_K": 0.57, "conductivity_by_axis_within_one_100_nm_grain_W_per_m_K": {"a": 0.59, "b": 0.59, "c": 0.55}, "frequency_below_which_heat_is_carried_in_100_nm_grains_cm-1": {"50%": 28, "90%": 48}, "percent_of_heat_by_the_lowest_three_branches_in_100_nm_grains": 84, "lattice_thermal_diffusivity_mm2_per_s": 0.46, "isochoric_heat_capacity_MJ_per_m3_K": 1.55, "heat_carriers": {"median_free_path_nm": 23, "median_speed_km_per_s": 1.9, "median_lifetime_ps": 11, "percent_of_heat_capacity_that_carries_half_the_heat": 0.46}, "frequency_below_which_heat_is_carried_cm-1": {"50%": 27, "90%": 44}, "percent_of_heat_by_frequency_cm-1": {"0 to 20": 37, "20 to 40": 49, "40 to 60": 8, "60 to 80": 1, "80 to 100": 0, "100 to 120": 1, "over 120": 5}, "percent_of_heat_by_branch": {"1": 33, "2": 30, "3": 24, "4": 3, "5": 2, "6": 1, "7 to 81": 6}, "modes_that_carry_the_most_heat": [{"branch": 2, "at": "q = (1/5, 0, 0)", "equivalent_wavevectors": 6, "frequency_cm-1": 19, "speed_km_per_s": 2.3, "lifetime_ps": 19, "percent_of_heat": 6.2}, {"branch": 1, "at": "q = (1/5, 0, 1/3)", "equivalent_wavevectors": 6, "frequency_cm-1": 18, "speed_km_per_s": 2.4, "lifetime_ps": 19, "percent_of_heat": 5.7}, {"branch": 3, "at": "q = (0, 0, 1/3)", "equivalent_wavevectors": 2, "frequency_cm-1": 15, "speed_km_per_s": 3.5, "lifetime_ps": 40, "percent_of_heat": 4.5}, {"branch": 3, "at": "q = (0, 1/5, 1/3)", "equivalent_wavevectors": 6, "frequency_cm-1": 31, "speed_km_per_s": 2.7, "lifetime_ps": 12, "percent_of_heat": 4.5}, {"branch": 3, "at": "q = (1/5, 0, 0)", "equivalent_wavevectors": 6, "frequency_cm-1": 27, "speed_km_per_s": 3.0, "lifetime_ps": 7.8, "percent_of_heat": 4.4}, {"branch": 3, "at": "q = (1/5, 0, 1/3)", "equivalent_wavevectors": 6, "frequency_cm-1": 29, "speed_km_per_s": 3.0, "lifetime_ps": 9.3, "percent_of_heat": 4.2}, {"branch": 1, "at": "q = (1/5, 0, 0)", "equivalent_wavevectors": 6, "frequency_cm-1": 13, "speed_km_per_s": 1.6, "lifetime_ps": 25, "percent_of_heat": 4.1}, {"branch": 2, "at": "q = (1/5, 0, 1/3)", "equivalent_wavevectors": 6, "frequency_cm-1": 20, "speed_km_per_s": 2.2, "lifetime_ps": 15, "percent_of_heat": 3.5}], "heat_capacity_weighted_anharmonic_linewidth_percent_of_frequency": 3.9, "that_linewidth_without_four_phonon_scattering_percent": 2.5, "cubic_forces_at_classical_thermal_displacements_percent_of_harmonic": 16, "four_phonon_percent_of_heat_carrying_phonons_scattering": 15, "tunnelling_percent_of_conductivity": 21}, "ground_state": {"method": "r²SCAN", "program": "dft", "energy_above_hull_meV_per_atom": 0, "magnetic_order": "none"}, "notes_on_the_results": {"notes": ["The conductivity would be 16% higher without four-phonon scattering, and unchanged in the relaxation-time approximation.", "Our own correction for the longest sound waves, which phono3py's mesh samples poorly, gives 14% of the conductivity.", "The grains' walls are taken to scatter every phonon. The conductivity in grains includes 0.14 W/(m K) of tunnelling, which was calculated again with the walls' scattering added to the modes' widths. The values by axis within one grain include tunnelling.", "Tunnelling isn't calculated again for the mean values without four-phonon scattering and with one isotope of each element, but is held at 0.15 W/(m K).", "By the fitted force constants, the lowest optical mode at Γ is 50 cm⁻¹, with 74% of its kinetic energy on Cl (33% on Cl1 and 25% on Cl2) and 22% on Nb; and the lowest mode of the waves that double the cell, at q = (0, 0, 3/2), is 29 cm⁻¹, moving the atoms mostly perpendicular to c, with 49% of its kinetic energy on Cl (19% on Cl3 and 18% on Cl1) and 48% on Nb. Under 40 cm⁻¹ the fit can be off by tens of cm⁻¹, and can hide a weak instability. A mode can be low because its atoms are heavy, so these shares needn't show which atom is held most loosely.", "A separate calculation of its harmonic spectrum, by frozen waves, found no imaginary mode at its own wavevectors."]}, "run_times": {"this_property": ["Drawing of randomly displaced supercells: 2 s on 4 vCPUs (AMD EPYC).", "r²SCAN single point, 56 runs: from 13 s (108 atoms, 2 k-points) to 82 s (135 atoms, 2×2×2 k-mesh) on 16 vCPUs, summing to 26 min.", "r²SCAN DFPT permittivity and Born charges with their ground state (27 atoms, 50 k-points, further k-points of its own for the field's response): 48 s on 16 vCPUs (AMD EPYC).", "phono3py and FourPhonon, phonon Boltzmann transport with three-phonon scattering and randomly sampled four-phonon processes, after a fit of force constants to given forces (27 atoms, 225 three-phonon q-points): 5.0 min on 16 vCPUs (AMD EPYC).", "Together these used 8.4 vCPU-hours."]}}